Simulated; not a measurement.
{"formula": "Zr2SeS2", "space_group": "C2/c", "property": "Bader charges", "method": {"name": "r²SCAN, with Bader's analysis of the density", "program": "our DFT code", "known_error": "In our tests on over 100 crystals, our DFT code's and VASP's mean charges of an element differed by 0.01 e in the median, and by about 0.3 e at most, in perchlorates, where our DFT code's match a calculation with all the electrons."}, "notes": ["A Bader charge is not an oxidation state: in a salt it's usually smaller, and in an alloy it also counts how the atoms share the space.", "Our own script averages the atoms' charges, and gives any maximum of the density on a bond between two like atoms of a non-metal or metalloid to those atoms.", "Electrons between the atoms, as in an electride, count as an atom's unless the density has a maximum there."], "values": {"mean_charges_e": {"Zr": 1.9, "Se": -1.17, "S": -1.32}, "mean_basin_volumes_Å3": {"Zr": 13.5, "Se": 28.6, "S": 25.3}}, "structure": {"cell": {"a": 6.419, "b": 11.035, "c": 6.402, "beta": 110.39}, "sites": [["Zr", "8f", 0.2378, 0.0876, 0.0029], ["Se", "4e", 0, 0.4055, 0.25], ["S", "4e", 0, 0.0866, 0.25], ["S", "4e", 0, 0.7482, 0.25]], "relaxed_in": "r²SCAN", "starting_structure": "a calculated one from the Alexandria database"}, "ground_state": {"method": "r²SCAN", "program": "our DFT code", "energy_above_hull_meV_per_atom": 38, "magnetic_order": "none"}, "run_times": {"this_property": ["Our DFT code, r²SCAN single point with Bader charges (10 atoms, 8×8×8 k-mesh): 17 s on 16 vCPUs (Intel Xeon)."]}}